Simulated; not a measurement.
{"formula": "CsYFeS3", "space_group": "P2_1/m", "property": "refractive index and optical absorption", "method": {"name": "r²SCAN+rVV10 by independent particles, moved to HSE06's gap, without excitons, local fields, phonons or spin–orbit coupling", "program": "dft", "known_error": "We have no test on magnets, and in our tests on 54 other crystals with direct gaps over 1.2 eV, it missed the refractive index measured below the gap by 3% on average."}, "notes": ["HSE06 can open a false gap in a magnetic chalcogenide, pnictide or intermetallic compound of V, Cr, Fe, Co or Ni that is really a metal, or make a real gap far too wide: in one of our tests three times the measured one.", "The onsets share the error of HSE06's gap. In our tests on 44 magnetic insulators of 3d metals, HSE06 missed the measured gap, mostly an edge of absorption, by 0.7 eV on average, and was usually too wide.", "The remaining notes are on the crystal's structure and ground state.", "r²SCAN's large moments can open a gap in a chalcogenide or pnictide of Fe, Co or Ni that is really a metal, as FeSe is, though a real gap may also be over twice as wide.", "r²SCAN+rVV10 can choose the wrong magnetic order, or give one to a crystal that really has none.", "r²SCAN puts the magnetic metals Cr, Fe and Co too low in energy beside many of their compounds, so this crystal's energy above the hull may be too high."], "caution": "Some of these results are doubtful; see the notes after them.", "values": {"refractive_index_at_long_wavelengths": 2.16, "electronic_permittivity": 4.67, "refractive_index_at_589_nm": 2.42, "refractive_index_at_589_nm_by_polarisation": {"at 27° from a": 2.03, "at 47° from b": 2.28, "at 43° from b": 2.95}, "birefringence_at_long_wavelengths": 0.375, "birefringence_at_589_nm": 0.925, "abbe_number": null, "onset_of_direct_absorption_at_1_per_μm_eV": 2.35, "onset_above_band_gap_eV": 0.01, "onset_of_direct_absorption_at_10_per_μm_eV": 2.36, "direct_absorption_at_589_nm_per_μm": 0, "efficiency_of_an_ideal_solar_cell_0.5_μm_thick_by_direct_absorption_percent": 11.8}, "structure": {"cell": {"a": 9.381, "b": 3.954, "c": 9.592, "beta": 111.2}, "sites": [["Cs", "2e", 0.2113, 0.25, 0.2393], ["Y", "2e", 0.6663, 0.25, 0.1419], ["Fe", "2e", 0.0747, 0.25, 0.5947], ["S", "2e", 0.1266, 0.25, 0.8478], ["S", "2e", 0.526, 0.25, 0.8428], ["S", "2e", 0.8175, 0.25, 0.4581]], "relaxed_in": "r²SCAN+rVV10", "starting_structure": "a calculated one from the Open Quantum Materials Database"}, "ground_state": {"method": "r²SCAN+rVV10", "program": "dft", "energy_above_hull_meV_per_atom": 31, "magnetic_order": "antiferromagnetic"}, "notes_on_the_results": {"notes": ["Every transition is moved up by 2.00 eV, which makes the least direct gap 2.35 eV, as in HSE06. That is also its band gap. The spectrum's run in the DFT code moved the transitions up by 1.88 eV, and our own script moved them from there to HSE06's direct gap, keeping their dipoles and finding the change in ε₁ by the Kramers–Kronig relation.", "The transition across r²SCAN+rVV10's least direct gap is weak: its Kane energy 2|p|²/m is 0.05 eV, as a mean over polarisations. No transition at that point up to 3.0 eV higher has a mean Kane energy of 1 eV. But absorption is strong just above that gap, so the transition across the least direct gap doesn't describe the edge.", "Some polarisation reaches 1 per μm at 2.35 eV, and at 3.24 eV all of them do, a spread of 0.89 eV. The first polarisation lies at 36° from b and the last at 34° from a, 70° apart. In between, the strongest absorption falls back to 0.00 per μm, at 2.62 eV.", "Up to 9 eV, the mean ε₂, smoothed by 0.1 eV, has peaks of 4.0 at 2.4 eV, 2.6 at 3.6 eV, 3.8 at 6.5 eV and 6.0 at 9.0 eV.", "The mean index doesn't rise from 656 nm to 486, where it is 2.31 and 1.74, so it has no Abbe number.", "The mean indices, the absorption, its onsets and the efficiency are from n and k averaged over the three principal polarisations, whose permittivities are the eigenvalues of the complex tensor. The electronic permittivity is the mean of those eigenvalues in the static limit, and so needn't be the mean index squared.", "Sunlight (AM1.5G) offers 8.3 mA/cm² above the band gap of 2.35 eV, of which a film 500 nm thick on a mirror, with no reflection at its front, absorbs 6.3. With only the radiative loss of a perfect absorber with that gap, a film's efficiency would be 11.8%. That is as uncertain as the absorption near the edge.", "At photon energies where a polarisation has a negative ε₁ and an ε₂ under 0.05, it reflects light and hardly absorbs it, so its k counts as zero in the absorption, the onsets and the efficiency.", "The shift exceeds the gap that it corrects, so the strength of the absorption near the edge is uncertain. Where that absorption is strong, the index is uncertain too, even at long wavelengths. In a magnet one shift for all transitions is crude, and those within an ion's own shell, which colour many such crystals, are missing. Its magnetic order, with its orbitals, has less symmetry than the given structure, and so adds to any difference between polarisations. Domains, or warmth, would average that part out.", "The remaining notes are on the crystal's structure and ground state.", "In its magnetic order, a distortion shifts atoms by up to 0.06 Å, which is averaged out in the structure that is given."]}, "run_times": {"this_property": ["HSE06 single point with band energies (24 atoms, 18 k-points, bands at 7 k-points, spin-polarised): 80 s on 32 vCPUs (Intel Xeon).", "PBEsol+U single point (24 atoms, 8 k-points, spin-polarised): 28 s on 4 vCPUs (Intel Xeon).", "PBEsol+U single point (24 atoms, 8 k-points, spin-polarised): 16 s on 16 vCPUs (Intel Xeon).", "PBEsol+U search for the lowest filling of the orbitals (24 atoms, 8 k-points, spin-polarised, light settings): 12 min on 4 vCPUs (Intel Xeon).", "HSE06 single point with band energies (24 atoms, 18 k-points, bands at 7 k-points, spin-polarised): 48 min on 32 vCPUs (Intel Xeon).", "r²SCAN+rVV10 single point with independent-particle optics (24 atoms, 64 k-points, 266 bands, k·p interpolation between the k-points, spin-polarised): 4.4 min on 16 vCPUs (Intel Xeon).", "r²SCAN+rVV10 single point with independent-particle optics (24 atoms, 64 k-points, 1 k-point for the optics, 71 empty bands, spin-polarised): 94 s on 16 vCPUs (Intel Xeon).", "Together these used 29 vCPU-hours.", "Of these, the runs added for an absorption spectrum (methods run: r²SCAN+rVV10) used 95 vCPU-minutes.", "A calculation may also rest on runs that weren't added for it."]}}